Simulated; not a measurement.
{"formula": "Mn3TiS6", "space_group": "R3", "property": "Bader charges", "method": {"name": "r²SCAN, with Bader's analysis of the density", "program": "our DFT code", "known_error": "In our tests on over 100 crystals, our DFT code's and VASP's mean charges of an element differed by 0.01 e in the median, and by about 0.3 e at most, in perchlorates, where our DFT code's match a calculation with all the electrons."}, "notes": ["A Bader charge is not an oxidation state: in a salt it's usually smaller, and in an alloy it also counts how the atoms share the space.", "Our own script averages the atoms' charges, and gives any maximum of the density on a bond between two like atoms of a non-metal or metalloid to those atoms.", "Electrons between the atoms, as in an electride, count as an atom's unless the density has a maximum there.", "The remaining notes are on the crystal's structure and ground state.", "Without a U, r²SCAN can turn an insulating sulfide or selenide with moments into a metal, as r²SCAN did GaV₄S₈ in our tests, though most such metals had no gap in HSE06 either.", "r²SCAN can give a metal moments that are too large, or that the real one lacks, and can choose the wrong order."], "caution": "The crystal's structure or ground state is in some doubt; see the notes after the results.", "values": {"mean_charges_e": {"Mn": 1.34, "Ti": 1.85, "S": -0.98}, "mean_basin_volumes_Å3": {"Mn": 10.4, "Ti": 9.1, "S": 23.8}}, "structure": {"cell": {"a": 6.145, "c": 16.817}, "sites": [["Mn", "3a", 0, 0, 0], ["Mn", "3a", 0, 0, 0.1911], ["Mn", "3a", 0, 0, 0.495], ["Ti", "3a", 0, 0, 0.6857], ["S", "9b", -0.007, 0.3097, 0.0898], ["S", "9b", 0.015, 0.697, 0.5919]], "relaxed_in": "r²SCAN", "starting_structure": "a calculated one from the Alexandria database"}, "ground_state": {"method": "r²SCAN", "program": "our DFT code", "energy_above_hull_meV_per_atom": 61, "magnetic_order": "ferromagnetic", "kind_of_order_is_decided_in_this_method": false}, "notes_on_the_results": {"notes": ["The remaining notes are on the crystal's structure and ground state.", "The magnetic order is undecided, since the lowest states are too close to rank with confidence.", "The Mn and Ti ions lie on a symmetry axis and, by a rough count from the net moment, may have their d level partly filled, and no run started from a Jahn–Teller distortion that alternates from ion to ion. So r²SCAN could have missed a gap that needs such a distortion, or an order of the orbitals or charges."]}, "run_times": {"this_property": ["Our DFT code, r²SCAN single point with Bader charges (10 atoms, 8×8×8 k-mesh, spin-polarised): 46 s on 16 vCPUs (AMD EPYC)."]}}